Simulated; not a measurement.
{"formula": "Y5Ru2Bi", "space_group": "I4/mcm", "property": "plasma frequency and Fermi velocity", "method": {"name": "r²SCAN", "program": "The DFT code and BoltzTraP2 26.3.1", "known_error": "In our tests on 28 metals, its plasma frequencies missed the measured ones by 13% in the median and were mostly too high, most of all in the magnets Fe and FeSn, at 1.7 and 2.6 times the measured."}, "notes": ["BoltzTraP2 interpolated the bands from 851 irreducible k-points. The sums over the Fermi surface are at 300 K, without spin–orbit coupling. The plasma frequency is Drude's, unscreened. All electrons are taken to have one mean free path λ, which isn't calculated. Correlations that make electrons heavier are left out."], "values": {"plasma_frequency_eV": 2.4, "rms_fermi_velocity_1e5_m_per_s": 2.52, "resistivity_times_mean_free_path_1e-16_ohm_m2": 23.5, "lowest_plasma_frequency_eV": 2.29, "highest_plasma_frequency_eV": 2.6, "resistivity_times_mean_free_path_along_best_axis_1e-16_ohm_m2": 18.7, "resistivity_times_mean_free_path_along_worst_axis_1e-16_ohm_m2": 26.9}, "structure": {"cell": {"a": 7.746, "c": 13.765}, "sites": [["Y", "4c", 0, 0, 0], ["Y", "16l", 0.1562, 0.6562, 0.1316], ["Ru", "8h", 0.3595, 0.8595, 0], ["Bi", "4a", 0, 0, 0.25]], "relaxed_in": "r²SCAN", "starting_structure": "a calculated one from the Alexandria database"}, "ground_state": {"method": "r²SCAN", "program": "dft", "energy_above_hull_meV_per_atom": 23, "magnetic_order": "none"}, "notes_on_the_results": {"notes": ["The plasma frequency is 2.29 eV in the ab plane and 2.60 along c, with a root mean square of 2.40. On their own k-mesh, these sums have 0.90 states per eV and atom at the Fermi level.", "The resistivity times λ is 26.9 × 10⁻¹⁶ Ω m² in the ab plane and 18.7 along c, with a harmonic mean of 23.5."]}, "run_times": {"this_property": ["r²SCAN single point with band energies, 9 runs (16 atoms, 5×5×5 k-mesh): from 14 s (bands at 27 k-points) to 58 s (bands at 851 k-points) on 16 vCPUs (AMD EPYC), summing to 4.7 min.", "BoltzTraP2, band interpolation and Boltzmann transport, 5 runs (16 atoms, 8 bands): from 3 s (27 irreducible k-points) to 8 s (851 irreducible k-points) on 4 vCPUs (AMD EPYC), summing to 21 s.", "Together these used 76 vCPU-minutes."]}}